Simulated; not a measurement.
{"formula": "Ca3La2Ge4", "space_group": "P2_1/c", "property": "orbital make-up of the electronic states", "method": {"name": "r²SCAN, with Löwdin's projections of the states", "program": "our DFT code", "known_error": "In our tests on 61 crystals, our DFT code and VASP agreed within 0.05 eV on a centre and 1 point on a share nine times in ten, but another choice of orbitals often changes a share by 10 to 60% of itself, and typically moves a centre by 0.1 eV, or by 0.3 for an early metal's d and 0.7 for a metal's p."}, "notes": ["Our DFT code projects the states on free atoms' orbitals, made orthogonal by Löwdin's method, and our own script averages over energy, so counts and shares are approximate.", "A shell's centre is the mean energy of the middle 80% of its filled states, over all its element's atoms, and its marks are the means around their 10% and 90% points. Its count includes its share of the bonds, so a formally empty shell has one too.", "Energies are from the valence-band top, and states are counted down to −12 eV, or −17 for La 5d, Ge 4s and Ge 4p. A shell may have gaps between its marks, so its centre is a mean and needn't be a level. Weight in a distant band can pull a mark far out, and the centre too.", "The shares of the highest filled and the lowest empty state are means over any states that are degenerate with them. Those within 0.3 eV can differ, since a flatter band nearby can outweigh that state.", "The rest of the states lies in shells that aren't named, such as most elements' outer s, or in no orbital, as between the atoms. Most metals' empty p shells aren't projected on, so their neighbours' counts and shares take in part of that weight.", "The empty d shell of Ca is projected on for the shares, and not for the counts.", "The d shells of Ca and La are wide enough to take in part of the neighbours' states, so their weight in the filled states can be too high.", "The f shell of La is empty in the free atom, so its count is mixed in from other states, and its weight in the filled states depends much on the projection.", "r²SCAN puts the empty f levels of La too low, so their share of the lowest empty states can be too high."], "caution": "The crystal's structure or ground state is in some doubt; see the notes after the results.", "values": {"filled_shells": {"La 5d": {"electrons_per_atom": 2.1, "centre_eV": -1.89, "lower_mark_eV": -6.6, "upper_mark_eV": -0.5}, "La 4f": {"electrons_per_atom": 0.2, "centre_eV": -1.09, "lower_mark_eV": -3.8, "upper_mark_eV": -0.3}, "Ge 4s": {"electrons_per_atom": 1.5, "centre_eV": -7.86, "lower_mark_eV": -9.2, "upper_mark_eV": -5.9}, "Ge 4p": {"electrons_per_atom": 3.5, "centre_eV": -1.65, "lower_mark_eV": -3.6, "upper_mark_eV": -0.5}}, "shares_within_0.3_eV_of_the_valence_band_top_percent": {"Ge 4p": 51, "Ca 3d": 24, "La 5d": 17, "La 4f": 4, "Ge 4s": 1, "the rest": 3}, "shares_within_0.3_eV_of_the_conduction_band_bottom_percent": {"La 5d": 52, "Ca 3d": 21, "Ge 4p": 15, "La 4f": 3, "Ge 4s": 2, "the rest": 7}, "shares_of_the_highest_filled_state_percent": {"Ge 4p": 52, "Ca 3d": 28, "La 5d": 12, "La 4f": 6, "the rest": 2}, "shares_of_the_lowest_empty_state_percent": {"La 5d": 57, "Ca 3d": 22, "Ge 4p": 10, "Ge 4s": 2, "La 4f": 2, "the rest": 6}}, "structure": {"cell": {"a": 8.068, "b": 8.073, "c": 7.651, "beta": 105.7}, "sites": [["Ca", "2a", 0, 0, 0], ["Ca", "4e", 0.2564, 0.1778, 0.7484], ["La", "4e", 0.3001, 0.6876, 0.9137], ["Ge", "4e", 0.0096, 0.6144, 0.1198], ["Ge", "4e", 0.422, 0.0276, 0.1265]], "relaxed_in": "r²SCAN", "starting_structure": "a calculated one from the Alexandria database"}, "ground_state": {"method": "r²SCAN", "program": "our DFT code", "energy_above_hull_meV_per_atom": 0, "magnetic_order": "none"}, "notes_on_the_results": {"notes": ["The remaining notes are on the crystal's structure and ground state.", "In r²SCAN, a gap as narrow as this crystal's is often half the real one, or less."]}, "run_times": {"this_property": ["Our DFT code, r²SCAN single point with density of states, 2 runs (18 atoms, 4×4×4 k-mesh, 392-point k-mesh for the density of states): 74 to 96 s each on 16 vCPUs (AMD EPYC).", "Of these, the runs added for the analysis of the shells (methods run: r²SCAN) used 20 vCPU-minutes.", "Of these, the runs added for the analysis of the band edges (methods run: r²SCAN) used 26 vCPU-minutes.", "A calculation may also rest on runs that weren't added for it."]}}